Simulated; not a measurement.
{"formula": "LaRhPtGa2", "space_group": "P4/nmm", "property": "optical response and colour of a metal", "method": {"name": "r²SCAN", "program": "dft", "known_error": "In our tests on 21 metals, its reflectance near 633 nm missed the measured one by 4 percentage points in the median, but by 19 to 28 in copper, TiN and AuAl₂, and in an earlier test by 38 in VN."}, "notes": ["The spectrum is that of independent particles, without local fields or spin–orbit coupling. The free electrons' damping isn't calculated, but taken as 0.1 eV. The transitions between bands are smeared by 0.1 eV, and their lifetimes, which would smooth peaks and dips, are left out.", "A reflectance is a flat surface's at normal incidence, and the colour is that of its mirror reflection in daylight. They and ε are means over polarisations. The film is free-standing and has that mean ε, and the sunlight is AM1.5G. The sphere is far smaller than the wavelength, and a value for a range is a mean over photon energy.", "r²SCAN misplaces the f levels of La, so the transitions from or to them are unreliable.", "The lowest plasmon is taken as the first energy at which ε₁ rises through zero with an ε₂ under 2, or under 5 if that zero is sharp. The strongest peak of energy loss can lie far higher. Over 8 eV ε₁ often grazes zero, so the plasmon can be many eV wide, and another zero could have counted. Its energy hasn't been tested against measurement."], "structure": {"origin_choice": 2, "cell": {"a": 4.368, "c": 10.03}, "sites": [["La", "2c", 0.25, 0.25, 0.2421], ["Rh", "2a", 0.75, 0.25, 0], ["Pt", "2c", 0.25, 0.25, 0.6316], ["Ga", "2b", 0.75, 0.25, 0.5], ["Ga", "2c", 0.25, 0.25, 0.8817]], "relaxed_in": "r²SCAN", "starting_structure": "a calculated one from the Open Quantum Materials Database"}, "values": {"unscreened_plasma_energy_of_free_electrons_eV": 3.89, "least_unscreened_plasma_energy_over_polarisations_eV": 2.76, "polarisation_of_plasmon_and_onset": "across c", "lowest_plasmon_eV": 13.58, "interband_onset_eV": null, "reflectance_percent": {"450 nm": 51, "550 nm": 52, "633 nm": 54, "650 nm": 55}, "permittivity_at_633_nm": {"ε1": -2.5, "ε2": 16}, "interband_ε2": {"0.5 eV": 50, "0.75 eV": 47, "1 eV": 45, "1.25 eV": 34, "1.5 eV": 24, "2 eV": 16, "3 eV": 10, "5 eV": 6.7}, "plasmonic_quality_−ε1/ε2_at_633_nm": 0.15, "colour_CIELAB": {"L*": 77, "a*": 2, "b*": 1, "C*": 2}, "sunlight_absorbed_by_an_opaque_piece_percent": 40, "daylight_through_a_10_nm_film_percent": 28, "width_of_hyperbolic_range_eV": 0.0, "absorption_of_a_small_sphere_in_water_um2_per_um3": {"400 to 700 nm": 19, "700 to 1350 nm": 5.1}, "mean_interband_ε2_from_800_to_2500_nm": 40}, "ground_state": {"method": "r²SCAN", "program": "dft", "energy_above_hull_meV_per_atom": 0, "magnetic_order": "none"}, "notes_on_the_results": {"notes": ["The free electrons' plasma energy is 3.89 eV (4.4 across c and 2.8 along c). The plasmon is given for light polarised across c, where the crystal conducts best. That polarisation's ε₁ first rises through zero at 3.58 eV, but with an ε₂ of 8.2 that is too damped to count as a plasmon. The lowest zero that is sharp, or has little loss, is the plasmon at 13.58 eV.", "For light polarised across c, the ε₂ of the transitions between bands is already over 1 at 0.3 eV, the lowest energy that is looked at, so no onset is given. A clear window, in which it stays under 1 just above the plasmon, is looked for only where the plasmon lies under 5 eV.", "At 633 nm, depending on the polarisation, it reflects 55% across c and 51% along c, a contrast of 4 points.", "The absorption of a small sphere of it in water has no strong, clear peak between 0.5 and 5 eV, but rises to 74 μm² per μm³ by 5 eV. The sphere's plasmon needs ε₁ near −3.5 and a small ε₂.", "From 5.55 eV to 7.77 eV, ε₁ is negative for one polarisation and positive for another, and that is the widest of several such stretches. But to count as hyperbolic it has to be larger in size than ε₂ in both, and no such range is 0.05 eV wide. Within that stretch it comes nearest at 6.23 eV, where ε is 0.92 + 4.5i across c and −0.89 + 4.6i along c."]}, "run_times": {"this_property": ["r²SCAN single point with independent-particle optics (10 atoms, 294 k-points, 147-point k-mesh for the optics, 176 bands, k·p interpolation between the k-points): 1.9 min on 4 vCPUs (AMD EPYC)."]}}